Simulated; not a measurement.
{"formula": "Ca2Pd3Sn2", "space_group": "C2/m", "property": "electric field gradients and quadrupole couplings", "method": {"name": "r²SCAN", "program": "our DFT code", "known_error": "In our tests on 74 crystals, 83 quadrupole couplings of various elements lay typically 10% from the measured ones, and within 25% four times in five, though small ones can be far off."}, "notes": ["The gradients are for atoms at rest. Vzz is the tensor's principal value of largest size. A coupling is the size of eQVzz/h, for the isotope's tabulated quadrupole moment Q (Stone, IAEA, INDC(NDS)-0833, 2021). A site's number counts its element's sites in the structure's order.", "Spin–orbit coupling is left out, which can move the gradients at and beside Sn. In our tests it moved some heavy elements' by next to nothing, and Bi's in Bi₂Se₃ by over half."], "caution": "Some of these results are doubtful; see the notes after them.", "structure": {"cell": {"a": 11.596, "b": 3.98, "c": 7.284, "beta": 114.26}, "sites": [["Ca", "4i", 0.3834, 0, 0.2362], ["Pd", "2a", 0, 0, 0], ["Pd", "4i", 0.11, 0, 0.4387], ["Sn", "4i", 0.3396, 0, 0.7608]], "relaxed_in": "r²SCAN", "starting_structure": "a calculated one from the Alexandria database"}, "values": {"sites": {"Ca": {"Vzz_1e21_V_per_m2": 1.08, "asymmetry": 0.49, "Vzz_axis": "at 64° to its shortest bond (to Pd)", "isotope": "43Ca", "quadrupole_coupling_size_MHz": 1.07, "highest_NQR_line_MHz": 0.223}, "Pd1": {"Vzz_1e21_V_per_m2": -9.59, "asymmetry": 0.29, "isotope": "105Pd", "quadrupole_coupling_size_MHz": 153, "highest_NQR_line_MHz": 45.2}, "Pd2": {"Vzz_1e21_V_per_m2": -4.8, "asymmetry": 0.49, "isotope": "105Pd", "quadrupole_coupling_size_MHz": 76.6, "highest_NQR_line_MHz": 22.0}, "Sn": {"Vzz_1e21_V_per_m2": -7.88, "asymmetry": 0.7}}}, "ground_state": {"method": "r²SCAN", "program": "our DFT code", "energy_above_hull_meV_per_atom": 77, "magnetic_order": "none"}, "notes_on_the_results": {"notes": ["The gradient at Pd1 and Pd2 is what is left of large parts that cancel. In our repeats of gradients over 0.3 × 10²¹ V/m² that passed our other checks, our DFT code's and VASP's sizes differed by over a quarter at 3 of 36 sites of Pd and 12 of 55 of Pt.", "At Pd1, Pd2 and Sn, a coarser mesh of k-points may change the gradient by up to a quarter, or by 0.04 × 10²¹ V/m² where it is small."]}, "run_times": {"this_property": ["Our DFT code, r²SCAN single point with electric field gradients, 2 runs (7 atoms): 12 s (1,323 k-points) and 29 s (2,673 k-points) on 16 vCPUs (AMD EPYC)."]}}